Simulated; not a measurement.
{"formula": "AlP", "space_group": "P6_3/mmc", "property": "Seebeck coefficient against doping and temperature", "of": {"carriers": "holes"}, "method": {"name": "Boltzmann equation at a constant relaxation time, on HSE06's bands with spin–orbit coupling, as our own script fitted them to its levels and r²SCAN's", "program": "The DFT code and BoltzTraP2 26.3.1", "known_error": "In our tests on five undoped semimetals at 300 K, it had the wrong sign in two, and missed the measured coefficients by 8 to 79 μV/K, while it gave another, Fe₂VAl, a false gap of about 1 eV. In later tests with the DFT code on ScAs and WSi₂, whose bands overlap by over 1 eV, it had the right signs, and missed their small coefficients by up to 7 μV/K. Our only test on a doped crystal whose bands overlap by over 0.1 eV in r²SCAN was Cu₃SbSe₄, which is really a semiconductor, and there it missed measured coefficients by up to 370 μV/K."}, "notes": ["Each mass is that of one parabolic band with as many holes and the same conductivity or Seebeck coefficient. Those are of the holes alone, and count the undoped crystal's own among them.", "The values without an axis are for grains of all orientations side by side.", "While one sign of carrier conducts, the coefficient depends on how the relaxation time changes with energy, and not on its length. The second set of values has scattering in proportion to the density of states, which in doped crystals missed measurements by more, nearly always falling short, and sometimes had the wrong sign. Among undoped semimetals it had the measured sign in CoSi, NbP, NbAs, TaAs and ScAs, but on r²SCAN's bands not in Fe₂VAl.", "Doping only moves the Fermi level in the static crystal's bands, which is crude at 10²¹ per cm³. Phonon drag and polarons are left out, and whether the crystal can be so doped or so heated isn't calculated."], "caution": "Some of these results are doubtful; see the notes after them.", "structure": {"cell": {"a": 3.598, "c": 5.705}, "sites": [["Al", "2a", 0, 0, 0], ["P", "2c", "1/3", "2/3", 0.25]], "relaxed_in": "r²SCAN", "starting_structure": "a calculated one from the Materials Cloud three-dimensional crystals database, as copied in the data set Massive Atomic Diversity"}, "values": {"seebeck_coefficient_microvolt_per_K": null}, "ground_state": {"method": "r²SCAN", "program": "dft", "energy_above_hull_meV_per_atom": 309, "magnetic_order": "none"}, "notes_on_the_results": {"notes": ["The interpolation puts a band edge 55 meV beyond every calculated level, which is more than our check allows. So the figures are only a guide, and aren't counted as this crystal's values.", "The bands are r²SCAN's, corrected by a fit to HSE06's own levels at 69 k-points. Near the edges the fit misses a point that is left out of it by about 4 meV, on average.", "The bands have an overlap of 1.80 eV, against an overlap of 1.73 eV in r²SCAN with spin–orbit coupling. A narrow gap or an overlap can change much with the method, and these results with it.", "Within 0.3 eV of their top, the valence bands have maxima at Γ (one valley).", "BoltzTraP2 interpolated the bands from 680 k-points that symmetry leaves distinct, and misses further points in and around the overlap by about 6 meV.", "If the real crystal has a gap, even HSE06 may leave it too narrow or closed, since the structure was relaxed without one, which can move the bonds that set it.", "The undoped crystal's own electrons and holes change the coefficient by 10 μV/K or more up to 10²¹ per cm³ at 300 K, up to 10²¹ at 600 K and up to 10²¹ at 900 K, and the second set's often at heavier doping and lower temperature too. Those values, of which some even have their sign reversed, hang on the overlap, and on giving electrons and holes the same relaxation time.", "The undoped values hang on the overlap, and the coefficient above all on the assumption that electrons and holes have the same relaxation time. At 900 K the two sets disagree even in its sign, so the bands alone don't settle it.", "The highest power factor is sought among the dopings of 10¹⁷ to 10²¹ per cm³ that give the coefficient the carriers' own sign, and leave the Fermi level within 0.5 eV of the overlap. At 300, 600 and 900 K it is still rising at one of those limits. At 300, 600 and 900 K its coefficient is under 100 μV/K in size, so the carriers' own conduction of heat would leave a poor thermoelectric.", "The remaining notes are on the crystal's structure and ground state.", "The crystal lies 309 meV per atom above another structure of this formula, a measured one (COD 9008831) in space group F-43m."]}, "run_times": {"this_property": ["r²SCAN+SOC single point with band energies, 4 runs (4 atoms, 1,152 k-points): from 6 s (bands at 64 k-points) to 17 s (bands at 291 k-points) on 16 vCPUs (AMD EPYC), summing to 44 s.", "r²SCAN+SOC single point with band energies, 4 runs (4 atoms, 1,152 k-points): from 10 s (bands at 17 k-points) to 12 s (bands at 21 k-points) on 4 vCPUs (AMD EPYC), summing to 43 s.", "Gaussian-process model of a hybrid's correction to the bands, 3 runs: 1 s each on 4 vCPUs (AMD EPYC), summing to 3 s.", "HSE06+SOC single point with band energies, 2 runs (4 atoms, 144 k-points, light settings): 2.0 min (bands at 20 k-points) and 2.9 min (bands at 28 k-points) on 16 vCPUs (AMD EPYC).", "BoltzTraP2, band interpolation and Boltzmann transport (4 atoms, 7 bands, 680 irreducible k-points): 70 s on 4 vCPUs (AMD EPYC).", "BoltzTraP2, band interpolation and search for valleys (4 atoms, 7 bands, 680 irreducible k-points): 59 s on 4 vCPUs (AMD EPYC).", "Together these used 1.7 vCPU-hours."]}}